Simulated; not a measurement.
{"formula": "Ba2ScO3F", "space_group": "I4mm", "property": "point defect", "of": {"defect": "O on F's site"}, "method": {"name": "HSE06 supercell at one k-point, with the atoms held where r²SCAN left them after a search in PBEsol, and corrected for its size", "program": "VASP 6.6.1, with our DFT code for the band gap and the permittivities, and pydefect 0.10.1 for the correction", "known_error": "This sort of defect wasn't checked systematically, but donors' levels deeper than 0.1 eV were 0.3 eV from measured ones on average, and anion vacancies' 0.5 eV; it binds localised holes less deeply than our study in r²SCAN, by up to 2 eV in the widest gaps."}, "notes": ["Charges from +1 to −1 were calculated, in a supercell of 63 atoms whose images lie 11.1 Å apart. There, at one mean-value k-point, away from Γ, VASP relaxed seven defect structures with PBEsol, and then, with r²SCAN, the best at each charge that the defect held. A relaxation stops, often at its first step in the second functional, once it is predicted to gain under 4 meV more in the first or 8 meV in the second, and that gain is counted. One that runs out of steps may have up to 50 meV left. The size correction (after Kumagai and Oba) uses a static permittivity of 12 to 21 by axis.", "Only the nearest neighbours are listed, so longer bonds may be left out.", "The remaining notes are on the crystal's structure and ground state.", "The gap in r²SCAN is typically 20 to 30% too narrow, by our tests."], "caution": "Some of these results are doubtful; see the notes after them.", "structure": {"cell": {"a": 4.148, "c": 13.523}, "sites": [["Ba", "2a", 0, 0, 0], ["Ba", "2a", 0, 0, 0.275], ["Sc", "2a", 0, 0, 0.6258], ["O", "2a", 0, 0, 0.4764], ["O", "4b", 0, 0.5, 0.1447], ["F", "2a", 0, 0, 0.8036]], "relaxed_in": "r²SCAN", "starting_structure": "a calculated one from the Materials Project"}, "values": {"host_band_gap_eV": 5.04, "stable_charges": [0, -1], "further_charges_may_be_stable": true, "transition_levels": [{"charges": "0/-1", "above_valence_band_eV": 0.71, "below_conduction_band_eV": 4.33}]}, "ground_state": {"method": "r²SCAN", "program": "our DFT code", "energy_above_hull_meV_per_atom": 0, "magnetic_order": "none"}, "notes_on_the_results": {"notes": ["VASP then ran HSE06 on three of the defect's structures and on the perfect cell, with the atoms held. Those are the states that were stable in r²SCAN or might become so, and the hybrid hasn't tested any other charge. The valence-band top is the perfect cell's highest level, moved by r²SCAN's step from its k-point to the true top, and the gap of 5.0 eV is HSE06's by our DFT code.", "As the Fermi level rises through the gap, the defect's charge goes from 0 to −1. (0/−1) lies 0.71 eV above the valence-band top and 4.33 eV below the conduction-band bottom. No positive state was found to be stable in the gap (but no starting structure put a second hole into the first one's distortion).", "Counting from the valence-band top, the study from r²SCAN's energies, in the same gap, has (0/−1) at 0.97 eV. That study's energy at a charge of 0 isn't plain r²SCAN's, whose self-interaction tends to spread a carrier. The trapped hole's energy is taken from its orbital, as calculated in the same structure without that carrier.", "At a charge of −1, it has 1 Sc at 2.17 Å and 5 Ba at 2.64 to 2.89 Å, where F had 1 Sc at 2.40 Å and 5 Ba at 2.66 to 2.96 Å. At a charge of 0, with one unpaired electron and 69% of the atoms' spin on one O, it has 1 Sc at 2.29 Å, 1 O at 2.69 Å and 5 Ba at 2.70 to 3.07 Å, where F had 1 Sc at 2.40 Å and 5 Ba at 2.66 to 2.96 Å.", "With self-interaction taken out, the study in r²SCAN traps a hole 0.97 eV from the valence-band top, at a charge of 0. Methods can differ by half an eV or more on such a carrier, even on one structure.", "HSE06 often makes so wide a gap too narrow, by a few tenths of an eV or, in the widest, by over 2 eV, so levels may lie further from one edge or both than is given, and one just inside the true gap may be missed.", "Another form of this crystal is 4 meV per atom lower, so this one may be unstable to a distortion that this supercell can't hold."]}, "run_times": {"this_property": ["Our DFT code, r²SCAN single point (7 atoms, 72 k-points): 5 s on 4 vCPUs (Intel Xeon).", "Our DFT code, HSE06 single point with band energies (7 atoms, 75 k-points, bands at 2 k-points): 17 s on 16 vCPUs (Intel Xeon).", "Our DFT code, r²SCAN single point with band energies (7 atoms, 147 k-points, bands at 4 k-points): 5 s on 4 vCPUs (Intel Xeon).", "Our DFT code, r²SCAN DFPT Γ-point phonons, permittivity and Born charges with their ground state (7 atoms, 72 k-points, further k-points of its own for the field's response): 31 s on 4 vCPUs (AMD EPYC).", "pydefect, finite-size charge corrections, 14 runs: 1 to 4 s each on 4 vCPUs, summing to 33 s.", "Its runs, timed or not, include those on the perfect crystal, and the semilocal search for the defect's structures."]}}